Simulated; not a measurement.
{"material": "VSb₂ on H-terminated diamond(110)", "family": "contacts to diamond", "design": {"semiconductor": "diamond", "face": "(110)", "contact": "VSb2", "termination": "H"}, "name": "VSb₂ on H-terminated diamond(110)", "semiconductor": "diamond", "semiconductor_face": "(110)", "contact": "VSb2", "contact_structure": "relaxed from COD 8100157", "contact_space_group": "I4/mcm", "spin": "none, so any magnetic order is left out", "terminating_element": "H", "segregated_element": null, "method": "Periodic cells of alternating semiconductor and contact, each with two interfaces and its own orientation of the contact, which takes the strain. The learned potential PET-MAD chose each cell's endings and arrangement. Our DFT code then relaxed all but the semiconductor's middle in r²SCAN (PAW, 480 eV). A barrier joins r²SCAN's Fermi level to the bulk's HSE06 band edges through the electrostatic potential in that middle, with spin–orbit coupling in the valence edge. It and the interface energy are means of the cell's two interfaces. The interface energy is against the bulk semiconductor and the strained contact, whose strain energy is the learned potential's, at the chemical potentials given, which are in the middle of any range that is left free, and against the pure element for any added atoms. That with no reservoir has each cell at the potentials that favour it least, of those that the two crystals allow. A relaxation has settled once its forces are under 0.12 eV/Å and the next step promises under 0.03 eV, or once they are under 0.35 eV/Å and two steps have gained under 0.03 eV.", "check_against_measurements": {"summary": "This method failed its comparison with measurements on such contacts. Against published hole barriers of 38 contacts on bare or terminated diamond, it was 0.62 eV off (root mean square), and 0.31 eV too high on average. The difference between two contacts or terminations was 0.66 eV off, which ties with the 0.67 eV of predicting none. Compounds and interface energies are unchecked. That comparison came before terminated faces were made to keep their order, and a rerun of most of those cases was no better. The calculated gap is 5.30 eV, against a measured 5.47 (as quoted by Baumann and Nemanich, Journal of Applied Physics 83, 2072, 1998). So these values are this method's, and aren't known to be a real contact's.", "properties": {}}, "notes": ["with one cell, the barrier is that of the arrangement found, and another search could give a different one", "the interface energy includes the added atoms' binding, against their own gas or crystal, so it can be negative", "every interface is clean and at 0 K; the search lets the outer 3 to 4 Å of each crystal mix, which for a reactive metal can take up most or all of the contact, as that may be only 11 Å thick", "the search is short and can miss the lowest arrangement, and the barriers have no image lowering or band bending", "the k-mesh is shifted to leave out the zone's centre, so states at a band's very edge aren't sampled; a negative barrier means that the Fermi level lies in the band, and its size is rough", "VASP supplied the band edges' small steps from the k-mesh to the true extrema, and the spin–orbit shift", "each face has one terminating atom for each of its outer atoms, and the search favoured arrangements that keep that layer on it under the contact"], "caution": "Some of these results are doubtful; see the notes after them.", "electron_barrier_eV": 4.94, "hole_barrier_eV": 0.35, "hse06_band_gap_eV": 5.3, "interface_energy_J_per_m2": -0.37, "interface_energy_with_no_reservoir_J_per_m2": -0.34, "values_are": "means over the cells", "cells_without_a_result": 0, "barrier_standard_error_eV": 0.14, "barrier_standard_error_is": "from the 0.14 eV by which such a contact's cells usually scatter", "chemical_potentials_against_the_elements_eV": {"C": 0.0, "V": -0.09, "Sb": -0.04}, "cells": [{"contact_face": "(101)", "contact_strains_percent": [1.2, -6.1], "area_angstrom2": 53.8, "formula": "C168H24Sb28V12", "electron_barrier_eV": 4.94, "hole_barrier_eV": 0.35, "interface_energy_J_per_m2": -0.37, "rough_electron_barriers_at_the_semiconductors_upper_and_lower_faces_from_the_field_in_its_middle_eV": [5.07, 4.81], "k_mesh": [4, 4, 1], "largest_force_eV_per_angstrom": 0.232, "relaxation_settled": true, "thickest_mixed_layer_angstrom": 0.0, "contact_atoms": 40, "contact_atoms_over_3.6_angstrom_from_the_semiconductors": 40, "structure_from_the_learned_potential": {"lattice_angstrom": [[5.035, 3.561, 0.0], [-5.035, 7.121, 0.0], [-0.122, 2.696, 38.478]], "species": ["Sb", "Sb", "V", "V", "Sb", "Sb", "Sb", "Sb", "H", "H", "H", "H", "H", "H", "H", "H", "H", "H", "H", "H", "C", "C", "C", "C", "C", "C", "C", "C", "C", "C", "C", "C", "C", "C", "C", "C", "C", "C", "C", "C", "C", "C", "C", "C", "C", "C", "C", "C", "C", "C", "C", "C", "C", "C", "C", "C", "C", "C", "C", "C", "C", "C", "C", "C", "C", "C", "C", "C", "C", "C", "C", "C", "C", "C", "C", "C", "C", "C", "C", "C", "C", "C", "C", "C", "C", "C", "C", "C", "C", "C", "C", "C", "C", "C", "C", "C", "C", "C", "C", "C", "C", "C", "C", "C", "C", "C", "C", "C", "C", "C", "C", "C", "C", "C", "C", "C", "C", "C", "C", "C", "C", "C", "C", "C", "C", "C", "C", "C", "C", "C", "C", "C", "C", "C", "C", "C", "C", "C", "C", "C", "C", "C", "C", "C", "C", "C", "C", "C", "C", "C", "C", "C", "C", "C", "C", "C", "C", "C", "C", "C", "C", "C", "C", "C", "C", "C", "C", "C", "C", "C", "C", "C", "C", "C", "C", "C", "C", "C", "C", "C", "C", "C", "C", "C", "C", "C", "C", "C", "H", "H", "H", "H", "H", "H", "H", "H", "H", "H", "H", "H", "Sb", "Sb", "Sb", "Sb", "V", "V", "Sb", "Sb", "Sb", "Sb", "V", "V", "Sb", "Sb", "Sb", "Sb", "V", "V", "Sb", "Sb", "Sb", "Sb", "V", "V", "Sb", "Sb", "Sb", "Sb", "V", "V", "Sb", "Sb"], "cartesian_positions_angstrom": [[0.962, 1.54, -15.33], [0.965, 6.881, -15.328], [0.258, 9.62, -15.255], [0.262, 4.279, -15.254], [-2.035, 5.885, -14.429], [3.002, 4.096, -14.416], [-1.167, 3.297, -13.267], [-1.166, 8.615, -13.267], [-2.51, 6.812, -10.325], [-0.002, 6.821, -10.319], [1.263, 1.202, -10.322], [-1.254, 4.762, -10.321], [1.249, 4.757, -10.324], [2.518, 6.806, -10.322], [-0.004, 10.371, -10.318], [1.264, 8.325, -10.325], [0.006, 3.248, -10.322], [2.526, 3.247, -10.321], [3.778, 4.771, -10.323], [-1.259, 8.326, -10.313], [-1.256, 5.36, -9.407], [1.255, 5.358, -9.412], [-0.0, 6.216, -9.409], [-0.001, 9.772, -9.404], [-2.515, 6.215, -9.41], [-3.775, 5.362, -9.409], [1.26, 1.8, -9.408], [2.515, 6.211, -9.408], [0.002, 2.652, -9.408], [-1.261, 8.92, -9.398], [2.518, 2.652, -9.406], [-1.258, 1.803, -9.405], [-5.034, 7.124, -8.177], [-2.517, 7.124, -8.178], [1.258, 4.448, -8.18], [-1.258, 4.449, -8.177], [-1.258, 8.007, -8.174], [0.0, 3.563, -8.18], [-3.776, 8.008, -8.179], [3.776, 4.446, -8.178], [2.516, 3.563, -8.179], [-2.516, 3.563, -8.179], [0.0, 7.123, -8.177], [1.26, 8.007, -8.182], [1.258, 1.778, -6.918], [-2.52, 6.231, -6.919], [-1.26, 8.9, -6.916], [-0.001, 9.79, -6.919], [0.0, 2.672, -6.919], [-1.259, 5.342, -6.918], [1.26, 5.34, -6.92], [2.518, 6.232, -6.92], [2.517, 2.669, -6.919], [0.002, 6.23, -6.919], [-1.258, 1.78, -6.92], [-3.777, 5.338, -6.921], [-2.517, 7.12, -5.659], [-3.776, 8.01, -5.66], [-2.519, 3.56, -5.661], [-1.26, 4.449, -5.662], [1.258, 4.451, -5.662], [1.257, 8.01, -5.662], [-0.001, 7.118, -5.659], [0.0, -0.001, -5.662], [2.517, 3.56, -5.66], [-0.0, 3.56, -5.659], [-1.258, 8.009, -5.659], [3.776, 4.45, -5.662], [-2.517, 6.229, -4.402], [-3.777, 5.339, -4.403], [1.259, 1.778, -4.402], [2.519, 6.23, -4.403], [-0.001, 9.791, -4.403], [-0.0, 6.228, -4.401], [1.26, 5.339, -4.403], [-1.259, 5.337, -4.404], [0.001, 2.67, -4.401], [2.517, 2.669, -4.402], [-1.26, 8.899, -4.402], [-1.258, 1.778, -4.404], [-2.518, 7.121, -3.147], [1.259, 8.011, -3.147], [2.518, 3.561, -3.147], [-3.777, 8.011, -3.147], [0.0, 3.561, -3.147], [3.777, 4.451, -3.147], [0.0, 7.121, -3.147], [-1.259, 4.451, -3.147], [0.0, 0.0, -3.147], [-1.259, 8.011, -3.147], [-2.518, 3.561, -3.147], [1.259, 4.451, -3.147], [-1.259, 8.902, -1.888], [-2.518, 6.231, -1.888], [3.777, 5.341, -1.888], [2.518, 2.67, -1.888], [1.259, 5.341, -1.888], [0.0, 2.67, -1.888], [-3.777, 5.341, -1.888], [0.0, 6.231, -1.888], [1.259, 1.78, -1.888], [0.0, 9.792, -1.888], [-1.259, 5.341, -1.888], [2.518, 6.231, -1.888], [0.0, 0.0, -0.629], [-1.259, 8.011, -0.629], [0.0, 3.561, -0.629], [3.777, 4.451, -0.629], [-2.518, 3.561, -0.629], [1.259, 4.451, -0.629], [-2.518, 7.121, -0.629], [1.259, 8.011, -0.629], [2.518, 3.561, -0.629], [1.259, 0.89, -0.629], [0.0, 7.121, -0.629], [-1.259, 4.451, -0.629], [1.259, 1.78, 0.629], [0.0, 9.792, 0.629], [1.259, 5.341, 0.629], [0.0, 2.67, 0.629], [-1.259, 5.341, 0.629], [2.518, 6.231, 0.629], [-1.259, 8.902, 0.629], [-2.518, 6.231, 0.629], [-1.259, 1.78, 0.629], [2.518, 2.67, 0.629], [-3.777, 5.341, 0.629], [0.0, 6.231, 0.629], [2.518, 3.561, 1.888], [1.259, 0.89, 1.888], [-2.518, 3.561, 1.888], [1.259, 4.451, 1.888], [0.0, 7.121, 1.888], [-1.259, 4.451, 1.888], [0.0, 0.0, 1.888], [-1.259, 8.011, 1.888], [0.0, 3.561, 1.888], [3.777, 4.451, 1.888], [-2.518, 7.121, 1.888], [1.259, 8.011, 1.888], [-1.259, 1.78, 3.147], [2.518, 2.67, 3.147], [-1.259, 5.341, 3.147], [2.518, 6.231, 3.147], [-3.777, 5.341, 3.147], [0.0, 6.231, 3.147], [1.259, 1.78, 3.147], [0.0, 9.792, 3.147], [1.259, 5.341, 3.147], [0.0, 2.67, 3.147], [-1.259, 8.902, 3.147], [-2.518, 6.231, 3.147], [1.258, 8.014, 4.401], [0.0, -0.001, 4.402], [-1.259, 8.014, 4.403], [-0.001, 3.56, 4.401], [-2.518, 7.122, 4.401], [1.257, 4.452, 4.402], [-1.259, 4.452, 4.401], [3.777, 4.452, 4.402], [-3.777, 8.014, 4.402], [-2.518, 3.56, 4.402], [-0.001, 7.12, 4.402], [2.517, 3.56, 4.402], [-3.776, 5.346, 5.658], [0.0, 9.79, 5.661], [-2.516, 6.232, 5.66], [-1.26, 5.344, 5.66], [1.259, 5.344, 5.662], [-0.001, 6.229, 5.661], [-1.259, 8.906, 5.663], [-1.259, 1.783, 5.661], [2.518, 6.228, 5.66], [-0.0, 2.668, 5.66], [1.259, 1.784, 5.662], [2.518, 2.67, 5.661], [1.257, 7.995, 6.883], [-0.0, 3.579, 6.889], [0.001, 7.141, 6.889], [-2.519, 3.584, 6.885], [-1.258, 4.433, 6.888], [1.26, 4.431, 6.889], [2.52, 3.58, 6.891], [3.779, 4.432, 6.889], [0.002, 0.018, 6.892], [-2.518, 7.142, 6.892], [-3.777, 7.994, 6.892], [-1.257, 7.995, 6.894], [0.002, 2.974, 7.799], [-1.262, 5.031, 7.803], [1.256, 8.587, 7.799], [0.006, 6.546, 7.806], [3.783, 5.031, 7.803], [2.517, 2.986, 7.806], [2.512, 6.55, 7.802], [1.261, 5.026, 7.805], [0.006, 10.094, 7.802], [-2.521, 6.544, 7.807], [-1.255, 8.594, 7.808], [1.259, 1.47, 7.808], [1.18, 2.934, 10.788], [1.177, 8.298, 10.789], [2.046, 5.701, 11.938], [-2.988, 7.472, 11.953], [-0.252, 1.958, 12.773], [-0.248, 7.298, 12.774], [4.076, 2.917, 12.848], [-0.956, 4.697, 12.85], [1.619, 3.18, 14.318], [-3.414, 4.959, 14.32], [-4.208, 7.637, 14.73], [0.828, 5.858, 14.731], [-1.517, 2.117, 15.171], [-1.517, 7.459, 15.17], [-0.799, 9.87, 16.486], [-0.799, 4.528, 16.486], [-3.113, 6.113, 16.967], [1.922, 4.332, 16.967], [1.171, 1.723, 17.283], [1.17, 7.064, 17.283], [-1.287, 1.875, 18.715], [-1.287, 7.216, 18.715], [2.998, 2.826, 19.028], [-2.038, 4.607, 19.027], [0.689, 4.411, 19.51], [-4.346, 6.191, 19.51], [1.406, 1.483, 20.826], [1.406, 6.825, 20.826], [-0.944, 8.427, 21.265], [-0.945, 3.086, 21.264], [3.299, 3.985, 21.675], [-1.734, 5.763, 21.678]]}, "structure_relaxed_in_r2scan": {"lattice_angstrom": [[5.035, 3.561, 0.0], [-5.035, 7.121, 0.0], [-0.102, 2.747, 38.448]], "species": ["Sb", "Sb", "V", "V", "Sb", "Sb", "Sb", "Sb", "H", "H", "H", "H", "H", "H", "H", "H", "H", "H", "H", "H", "C", "C", "C", "C", "C", "C", "C", "C", "C", "C", "C", "C", "C", "C", "C", "C", "C", "C", "C", "C", "C", "C", "C", "C", "C", "C", "C", "C", "C", "C", "C", "C", "C", "C", "C", "C", "C", "C", "C", "C", "C", "C", "C", "C", "C", "C", "C", "C", "C", "C", "C", "C", "C", "C", "C", "C", "C", "C", "C", "C", "C", "C", "C", "C", "C", "C", "C", "C", "C", "C", "C", "C", "C", "C", "C", "C", "C", "C", "C", "C", "C", "C", "C", "C", "C", "C", "C", "C", "C", "C", "C", "C", "C", "C", "C", "C", "C", "C", "C", "C", "C", "C", "C", "C", "C", "C", "C", "C", "C", "C", "C", "C", "C", "C", "C", "C", "C", "C", "C", "C", "C", "C", "C", "C", "C", "C", "C", "C", "C", "C", "C", "C", "C", "C", "C", "C", "C", "C", "C", "C", "C", "C", "C", "C", "C", "C", "C", "C", "C", "C", "C", "C", "C", "C", "C", "C", "C", "C", "C", "C", "C", "C", "C", "C", "C", "C", "C", "C", "H", "H", "H", "H", "H", "H", "H", "H", "H", "H", "H", "H", "Sb", "Sb", "Sb", "Sb", "V", "V", "Sb", "Sb", "Sb", "Sb", "V", "V", "Sb", "Sb", "Sb", "Sb", "V", "V", "Sb", "Sb", "Sb", "Sb", "V", "V", "Sb", "Sb", "Sb", "Sb", "V", "V", "Sb", "Sb"], "cartesian_positions_angstrom": [[0.924, 1.539, -15.314], [0.922, 6.879, -15.321], [0.306, 9.632, -15.265], [0.306, 4.29, -15.266], [-2.018, 5.86, -14.398], [3.016, 4.085, -14.394], [-1.148, 3.305, -13.27], [-1.152, 8.639, -13.28], [-2.517, 6.803, -10.332], [-0.004, 6.807, -10.334], [1.25, 1.212, -10.332], [-1.255, 4.768, -10.332], [1.26, 4.77, -10.336], [2.522, 6.805, -10.336], [-0.009, 10.362, -10.332], [1.256, 8.331, -10.335], [-0.012, 3.246, -10.333], [2.514, 3.242, -10.33], [3.774, 4.767, -10.334], [-1.264, 8.332, -10.321], [-1.257, 5.36, -9.415], [1.257, 5.362, -9.419], [-0.002, 6.214, -9.417], [-0.003, 9.773, -9.412], [-2.517, 6.212, -9.415], [-3.779, 5.364, -9.418], [1.252, 1.804, -9.414], [2.517, 6.214, -9.419], [-0.008, 2.654, -9.416], [-1.264, 8.923, -9.404], [2.513, 2.653, -9.411], [-1.263, 1.796, -9.414], [-5.04, 7.125, -8.183], [-2.52, 7.124, -8.183], [1.253, 4.45, -8.188], [-1.263, 4.448, -8.184], [-1.262, 8.008, -8.18], [-0.005, 3.561, -8.186], [-3.78, 8.008, -8.187], [3.773, 4.45, -8.183], [2.513, 3.567, -8.183], [-2.522, 3.562, -8.187], [-0.001, 7.125, -8.185], [1.257, 8.011, -8.191], [1.254, 1.78, -6.925], [-2.524, 6.23, -6.923], [-1.265, 8.904, -6.92], [-0.004, 9.791, -6.923], [-0.004, 2.671, -6.922], [-1.264, 5.341, -6.923], [1.256, 5.343, -6.924], [2.515, 6.234, -6.923], [2.511, 2.672, -6.923], [-0.005, 6.232, -6.922], [-1.264, 1.782, -6.923], [-3.782, 5.337, -6.925], [-2.522, 7.118, -5.661], [-3.78, 8.011, -5.666], [-2.523, 3.559, -5.66], [-1.265, 4.449, -5.663], [1.255, 4.452, -5.664], [1.254, 8.011, -5.662], [-0.001, 7.118, -5.66], [-0.004, -0.002, -5.662], [2.514, 3.562, -5.663], [-0.004, 3.561, -5.663], [-1.261, 8.006, -5.665], [3.774, 4.451, -5.664], [-2.521, 6.229, -4.402], [-3.782, 5.341, -4.402], [1.257, 1.781, -4.406], [2.519, 6.231, -4.403], [-0.006, 9.791, -4.402], [-0.002, 6.228, -4.402], [1.26, 5.342, -4.404], [-1.261, 5.34, -4.404], [-0.003, 2.67, -4.405], [2.516, 2.67, -4.405], [-1.262, 8.899, -4.407], [-1.259, 1.779, -4.405], [-2.518, 7.121, -3.147], [1.259, 8.011, -3.147], [2.518, 3.561, -3.147], [-3.777, 8.011, -3.147], [0.0, 3.561, -3.147], [3.777, 4.451, -3.147], [0.0, 7.121, -3.147], [-1.259, 4.451, -3.147], [0.0, 0.0, -3.147], [-1.259, 8.011, -3.147], [-2.518, 3.561, -3.147], [1.259, 4.451, -3.147], [-1.259, 8.902, -1.888], [-2.518, 6.231, -1.888], [3.777, 5.341, -1.888], [2.518, 2.67, -1.888], [1.259, 5.341, -1.888], [0.0, 2.67, -1.888], [-3.777, 5.341, -1.888], [0.0, 6.231, -1.888], [1.259, 1.78, -1.888], [0.0, 9.792, -1.888], [-1.259, 5.341, -1.888], [2.518, 6.231, -1.888], [0.0, 0.0, -0.629], [-1.259, 8.011, -0.629], [0.0, 3.561, -0.629], [3.777, 4.451, -0.629], [-2.518, 3.561, -0.629], [1.259, 4.451, -0.629], [-2.518, 7.121, -0.629], [1.259, 8.011, -0.629], [2.518, 3.561, -0.629], [1.259, 0.89, -0.629], [0.0, 7.121, -0.629], [-1.259, 4.451, -0.629], [1.259, 1.78, 0.629], [0.0, 9.792, 0.629], [1.259, 5.341, 0.629], [0.0, 2.67, 0.629], [-1.259, 5.341, 0.629], [2.518, 6.231, 0.629], [-1.259, 8.902, 0.629], [-2.518, 6.231, 0.629], [-1.259, 1.78, 0.629], [2.518, 2.67, 0.629], [-3.777, 5.341, 0.629], [0.0, 6.231, 0.629], [2.518, 3.561, 1.888], [1.259, 0.89, 1.888], [-2.518, 3.561, 1.888], [1.259, 4.451, 1.888], [0.0, 7.121, 1.888], [-1.259, 4.451, 1.888], [0.0, 0.0, 1.888], [-1.259, 8.011, 1.888], [0.0, 3.561, 1.888], [3.777, 4.451, 1.888], [-2.518, 7.121, 1.888], [1.259, 8.011, 1.888], [-1.259, 1.78, 3.147], [2.518, 2.67, 3.147], [-1.259, 5.341, 3.147], [2.518, 6.231, 3.147], [-3.777, 5.341, 3.147], [0.0, 6.231, 3.147], [1.259, 1.78, 3.147], [0.0, 9.792, 3.147], [1.259, 5.341, 3.147], [0.0, 2.67, 3.147], [-1.259, 8.902, 3.147], [-2.518, 6.231, 3.147], [1.26, 8.01, 4.403], [-0.001, -0.002, 4.404], [-1.258, 8.014, 4.406], [0.001, 3.56, 4.403], [-2.516, 7.122, 4.404], [1.257, 4.454, 4.408], [-1.259, 4.449, 4.403], [3.776, 4.449, 4.403], [-3.778, 8.009, 4.404], [-2.517, 3.557, 4.405], [-0.001, 7.121, 4.403], [2.514, 3.56, 4.404], [-3.775, 5.345, 5.663], [0.001, 9.789, 5.666], [-2.516, 6.23, 5.666], [-1.258, 5.344, 5.663], [1.258, 5.346, 5.671], [0.0, 6.229, 5.666], [-1.258, 8.905, 5.668], [-1.258, 1.782, 5.665], [2.518, 6.227, 5.669], [0.001, 2.668, 5.666], [1.259, 1.782, 5.665], [2.518, 2.668, 5.666], [1.262, 7.992, 6.89], [-0.001, 3.579, 6.898], [0.004, 7.142, 6.896], [-2.514, 3.58, 6.899], [-1.257, 4.434, 6.897], [1.256, 4.432, 6.902], [2.514, 3.581, 6.895], [3.774, 4.432, 6.899], [-0.0, 0.021, 6.897], [-2.519, 7.142, 6.897], [-3.777, 7.993, 6.897], [-1.257, 7.992, 6.899], [0.002, 2.989, 7.815], [-1.257, 5.03, 7.812], [1.266, 8.589, 7.803], [0.008, 6.548, 7.811], [3.772, 5.024, 7.816], [2.512, 2.986, 7.81], [2.52, 6.552, 7.819], [1.256, 5.026, 7.818], [-0.002, 10.112, 7.814], [-2.52, 6.549, 7.814], [-1.258, 8.584, 7.815], [1.259, 1.468, 7.812], [1.138, 2.904, 10.8], [1.143, 8.254, 10.808], [2.015, 5.687, 11.929], [-3.02, 7.468, 11.934], [-0.309, 1.92, 12.8], [-0.309, 7.26, 12.8], [4.109, 2.891, 12.856], [-0.927, 4.671, 12.852], [1.646, 3.144, 14.31], [-3.389, 4.924, 14.309], [-4.169, 7.614, 14.742], [0.866, 5.834, 14.74], [-1.462, 2.092, 15.2], [-1.462, 7.433, 15.2], [-0.792, 9.851, 16.482], [-0.791, 4.51, 16.482], [-3.105, 6.12, 16.964], [1.93, 4.34, 16.963], [1.169, 1.743, 17.276], [1.169, 7.084, 17.276], [-1.273, 1.87, 18.708], [-1.273, 7.21, 18.706], [3.0, 2.834, 19.018], [-2.034, 4.614, 19.02], [0.687, 4.444, 19.501], [-4.348, 6.224, 19.501], [1.357, 1.522, 20.783], [1.357, 6.862, 20.783], [-0.972, 8.462, 21.24], [-0.971, 3.122, 21.243], [3.285, 4.031, 21.675], [-1.751, 5.81, 21.674]]}}], "notes_on_the_results": {"notes": ["at hole barriers under 0.59 eV the Fermi level is inside r²SCAN's own valence band, whose holes may hold the barrier up"]}, "run_times": ["structure search with the learned potential PET-MAD (232 atoms): 1,332 s on 16 vCPUs (AMD EPYC).", "r²SCAN relaxation in our DFT code (232 atoms): 494 s on 16 vCPUs (Intel Xeon).", "r²SCAN single point in our DFT code (232 atoms): 905 s on 16 vCPUs (Intel Xeon)."]}